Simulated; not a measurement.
{"step": "PtCl(CO)* → Pt(CO)* + Cl*", "face": "PtSi(011)", "about": "Part of a network of reactions for the thermal atomic layer deposition of PtSi on itself. The slab was cut from the crystal at rev-vdW-DF2's lattice (a = 5.657, b = 3.626, c = 5.967 Å), and is 8.2 Å thick, with its lowest 50% of atoms held and Si outermost. In rev-vdW-DF2 it had the lowest surface energy of 37 endings of 9 low-index faces that aren't polar, each in its smallest cell, at chemical potentials midway between those of the film's equilibria with its two neighbouring solids. In rev-vdW-DF2's tests of this slab with Cl, CO and an adatom, a finer k-mesh than the energies' moved an energy of adsorption by up to 0.02 eV (1.4%), and more held layers by 0.11 eV (9.7%), where the percentages are of those energies' mean size.", "method": "Plane-wave PAW DFT in our DFT code. rev-vdW-DF2 made the structures and vibrations, from starts that learned potentials proposed, and r²SCAN+rVV10, optB88-vdW and RPBE are single points on those structures. optB88-vdW is close kin to rev-vdW-DF2, so their agreement shows little, and RPBE has no dispersion, so it binds large fragments too weakly. A star marks what is adsorbed. Each fragment is alone in its cell on a clean face, where a film that grows is crowded and rough. Energies are electronic, with no zero-point energy unless they say so. The slab is Pt48Si48, with its lowest 48 atoms held, in a cell of 1.58 nm² by 25 Å, with a dipole correction. Its k-mesh is 2×2 shifted for structures and 2×2 shifted for energies, which are extrapolated from a Gaussian smearing of 0.2 eV. Each energy had a search for lower electronic states. rev-vdW-DF2's also tested for a magnet, and the other methods have spin only where it found one. Wavenumbers are with the slab held still, so by the reduced mass the stretch of a bond to one of its atoms is too low, by up to about half where that atom is much the lighter. Reactants and products are each at their lowest found, and apart, from runs that aren't among those timed here. Atoms count as bonded within 1.22 times the sum of their covalent radii plus 0.1 Å, and hollows of different stacking aren't told apart.", "search": "The learned potential PET-MAD began 18 scans and 40 guesses with the bonds half made, and refined the lowest, which it also tried at 24 other places. Another learned potential climbed from 32 copies of the lowest tops. DFT tried 4 of the lowest paths, and a lower one may exist. Moves between sites and conformers are taken to be faster than the step. One calculator jumped between all these structures, which is the likely cause of any warning on its trajectory's energy.", "known_errors": ["Against 15 barriers of small molecules on Ru, Rh, Ir and NiAl, derived from measurements (three are those of functionals that match molecular beams, one of them RPBE), the mean absolute error was 0.41 eV (46% of the mean size) in rev-vdW-DF2, 0.50 (55%) in r²SCAN+rVV10, 0.35 (39%) in optB88-vdW and 0.16 (18%) in RPBE. On average rev-vdW-DF2 put the 7 from the gas 0.56 eV (77%) too low, the 5 splittings on the surface 0.29 eV (31%) too low and the 3 recombinations 0.28 eV (22%) too high. In rev-vdW-DF2, 29 differences between them of over 0.2 eV (0.87 on average) were 58% off, and 86% had the right sign. So rev-vdW-DF2 missed our pass mark (0.2 eV and 25%, with differences under 50% off and 85% right in sign). RPBE met it. Trends between faces are barely tested. No measured case had a halogen, a precursor or a large ligand, or was on Mo or a silicide.", "In all 26 whole reactions that were checked against tabulated enthalpies (of metal halides, carbonyls and RuO₄), all four methods put the way from the gaseous precursor to the film too far uphill, by a mean 1.6 to 1.9 eV a molecule (47% to 57% of the mean size). Their spread doesn't show this error, and how it's shared among the steps is unknown.", "A random 162 steps were searched again on PET-MAD alone, about three times as hard and from another seed. In rev-vdW-DF2 its top was over 0.1 eV lower (about 14% of a typical barrier) in 24, and that much higher in 11. Only 10 of the lower ones were converged saddles that lead to the products, and those were at most 0.5 eV lower.", "As a test of the program alone, VASP made r²SCAN+rVV10 single points on the same structures for 1099 steps of smaller fragments without spin. Its barriers differed from our DFT code's by a mean 0.004 eV (0.6% of their mean size), and by at most 0.03."], "outcome": "The top is a saddle that was converged on DFT's forces, with a negative curvature along its mode. DFT relaxations from its two sides gave the structures before and after it. Those could stop at 0.05 eV/Å, so either may be a shelf and no true minimum.", "top_above_the_reactants_eV": {"rev-vdW-DF2": 0.07, "r²SCAN+rVV10": 0.1, "optB88-vdW": 0.05, "RPBE": 0.05, "range": "0.05 eV, of values near zero (0.05 eV without RPBE)"}, "reaction_energy_eV": {"rev-vdW-DF2": -0.73, "r²SCAN+rVV10": -0.78, "optB88-vdW": -0.73, "RPBE": -0.8, "range": "0.07 eV, 9% of their mean size (0.05 eV without RPBE)", "signs": "agree"}, "rates": {"about": "By transition-state theory, at kT/h over the highest in free energy of the top and the two sides, with no tunnelling, diffusion or count of equivalent paths. Where two fragments meet, a constant is per site, and is to be multiplied by both coverages. The adsorbate's atoms vibrate harmonically on a rigid slab, with imaginary modes and those under 50 cm⁻¹ raised to that, which understates the entropy of what is loosely bound.", "°C": [200, 300, 400], "forward": {"rev-vdW-DF2_zero_point_change_to_the_top_eV": 0.0, "rev-vdW-DF2_prefactor_over_the_top_at_300_°C_per_s": "1.9e+12", "log10_rate_constant_per_s": {"rev-vdW-DF2": [11.5, 11.6, 11.7], "r²SCAN+rVV10": [11.2, 11.4, 11.5], "optB88-vdW": [11.8, 11.9, 11.9], "RPBE": [11.8, 11.8, 11.9], "range": [0.6, 0.5, 0.4], "range_without_RPBE": [0.6, 0.5, 0.4]}}, "backward": {"rev-vdW-DF2_zero_point_change_to_the_top_eV": 0.0, "rev-vdW-DF2_prefactor_over_the_top_at_300_°C_per_s": "1.8e+12", "log10_rate_constant_per_s": {"rev-vdW-DF2": [3.8, 5.2, 6.3], "r²SCAN+rVV10": [2.9, 4.5, 5.7], "optB88-vdW": [4.0, 5.4, 6.4], "RPBE": [3.2, 4.8, 5.9], "range": [1.1, 0.9, 0.7], "range_without_RPBE": [1.1, 0.9, 0.7]}}}, "in_rev-vdW-DF2": {"apart": {"PtCl(CO)*": "Pt to 2 Pt and 2 Si; Cl to 1 Si", "Pt(CO)*": "Pt to 2 Pt and 2 Si", "Cl*": "Cl to 1 Si"}, "along_the_path": {"before": {"eV_against_the_top_on_the_structures_mesh": -0.05, "parting_Pt1–Cl4_Å": 2.59, "bonded": "Pt to 2 Pt and 2 Si; Cl to 1 Si"}, "top": {"eV_against_the_top_on_the_structures_mesh": 0.0, "parting_Pt1–Cl4_Å": 2.81, "bonded": "Pt to 1 Pt and 2 Si; Cl to 1 Si"}, "after": {"eV_against_the_top_on_the_structures_mesh": -0.49, "parting_Pt1–Cl4_Å": 4.42, "bonded": "Pt to 2 Pt and 2 Si; Cl to 1 Si"}}, "at_the_top": {"bonds_to_the_slab_Å": {"Pt1–Si(s)": [2.26, 2.93], "Pt1–Pt(s)": [2.75], "Cl4–Si(s)": [2.14]}, "own_bonds_Å": {"Pt1–C2": 1.86, "C2–O3": 1.15}, "bader_charge_e": -1.03, "bader_charges_e": {"Pt1": -0.3, "C2": 1.02, "O3": -1.08, "Cl4": -0.67}, "work_function_eV": {"clean": 5.07, "with_it": 5.03}, "d_band_centre_of_the_bonded_atoms_when_clean_eV": -3.28, "largest_move_of_a_slab_atom_Å": 0.17, "wavenumbers_cm-1": "30i 33 45 61 79 120 139 291 384 418 491 2038", "structure_Å": "Pt1 0.00 0.00 1.53; C2 -0.55 -0.84 3.10; O3 -0.90 -1.45 4.01; Cl4 0.05 2.77 2.03; Pt(s) 0.92 0.27 -1.05; Si(s) 0.18 2.44 -0.08; Si(s) -1.05 -1.07 -0.16"}}, "run_times": ["a search for a fragment's poses with the learned potential PET-MAD (100 atoms): 597 s on 16 vCPUs (AMD EPYC).", "a search for a step's saddles with the learned potential PET-MAD (100 atoms): 1,042 s on 16 vCPUs (AMD EPYC).", "rev-vdW-DF2 search for a saddle and its ends in our DFT code, with the learned potential PET-MAD choosing the steps, 2 runs (100 atoms): 702 to 1,183 s each on 16 vCPUs (AMD EPYC).", "rev-vdW-DF2 relaxation of a slab in our DFT code (96 atoms): 43 s on 16 vCPUs (AMD EPYC).", "rev-vdW-DF2 single point on a slab in our DFT code, with a search for lower electronic states, 3 runs (96 to 100 atoms): 25 to 295 s each on 16 vCPUs (AMD EPYC).", "r²SCAN+rVV10 single point on a slab in our DFT code, with a search for lower electronic states, 2 runs (96 to 100 atoms): 137 to 171 s each on 16 vCPUs (AMD EPYC).", "optB88-vdW single point on a slab in our DFT code, with a search for lower electronic states, 2 runs (96 to 100 atoms): 42 to 51 s each on 16 vCPUs (AMD EPYC).", "RPBE single point on a slab in our DFT code, with a search for lower electronic states, 2 runs (96 to 100 atoms): 25 to 33 s each on 16 vCPUs (AMD EPYC).", "searches for saddles and their ends with a learned potential, and not DFT (100 atoms): 25 s on one shared H100.", "rev-vdW-DF2 force constants of an adsorbate by finite differences in our DFT code (100 atoms): 1,191 s on 16 vCPUs (Intel Xeon)."]}